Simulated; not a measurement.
{"formula": "BaAuScTe3", "space_group": "P2_1/m", "property": "surface energy and band edges", "of": {"face": "(1 0 0)", "termination": "Au, with Te at 0.20 Å beneath it as cut"}, "method": {"name": "r²SCAN+rVV10 on a slab, with HSE06 for the band edges that are marked so", "program": "dft", "known_error": "In our tests on ten faces, ionisation energies were on average 0.4 eV off in HSE06 and 0.8 in r²SCAN, and up to 1.1 and 1.7 too low (MgO), and seven faces' affinities 0.3 and 0.4 eV off on average, and up to 0.9 and 1.2; the surface energy is untested."}, "notes": ["The slab is bare and stoichiometric. A learned potential (PET-OMat) chose its cut and starting positions, from which r²SCAN+rVV10 relaxed it, with its middle held. A reconstruction may have been missed.", "The remaining notes are on the crystal's structure and ground state.", "The ground state's two gaps alone don't show whether spin–orbit coupling has inverted the bands.", "Without spin–orbit coupling, a narrow gap in r²SCAN+rVV10 of a compound of Sb, Te, Hg or Tl can be too wide as well as too narrow.", "With spin–orbit coupling a gap in r²SCAN+rVV10 is usually too narrow, unless the bands are inverted, so it needn't be nearer the real one than the gap without."], "caution": "Some of these results are doubtful; see the notes after them.", "structure": {"cell": {"a": 8.697, "b": 4.363, "c": 10.063, "beta": 105.86}, "sites": [["Ba", "2e", 0.2103, 0.25, 0.267], ["Au", "2e", 0.0779, 0.25, 0.5899], ["Sc", "2e", 0.6809, 0.25, 0.1584], ["Te", "2e", 0.1013, 0.25, 0.8709], ["Te", "2e", 0.5528, 0.25, 0.8548], ["Te", "2e", 0.7305, 0.25, 0.4548]], "relaxed_in": "r²SCAN+rVV10", "starting_structure": "a calculated one from the Alexandria database", "slab": {"atoms": 36, "thickness_A": 25.1, "surface_cell": {"a": 4.36, "b": 10.06, "gamma": 90.0}}}, "values": {"surface_energy_J_per_m2": 0.57, "ionisation_energy_eV": 4.19, "electron_affinity_eV": 3.88, "ionisation_energy_hse06_eV": 4.35, "electron_affinity_hse06_eV": 3.66, "gap_at_face_eV": 0.31, "tensile_surface_stress_averaged_over_directions_N_per_m": 0.2, "outer_atoms_move_out_from_slab_middle_A": {"Au": -0.77}}, "ground_state": {"method": "r²SCAN+rVV10", "program": "dft", "energy_above_hull_meV_per_atom": 18, "magnetic_order": "none"}, "notes_on_the_results": {"notes": ["The surface stress isn't converged with thickness: a thinner slab gives 0.0 N/m.", "The cut breaks 9.1 Ba–Te (3.46 Å) and 4.6 Au–Te (2.96 Å) bonds per nm², besides 4.6 Au–Au (2.92 Å) contacts, for the two new faces together.", "The values leave out spin–orbit coupling, which takes the crystal's gap from 0.31 to 0.20 eV, and can move both band edges. If it inverts the bands, the real face may have states that cross the gap."]}, "run_times": {"this_property": ["The learned potential PET-OMat, first guess at the structure, which DFT may not use (12 atoms): 10 s on 4 vCPUs (AMD EPYC).", "The learned potential PET-OMat, screening and relaxations of candidate slabs, 3 runs (at most 128 atoms): from 37 s (1 face) to 3.1 min (13 faces) on 16 vCPUs, summing to 4.9 min.", "r²SCAN+rVV10 relaxation in a fixed cell, 6 runs (cell with vacuum): from 39 s (24 atoms, 18 k-points, 6 steps) to 88 s (36 atoms, 12 k-points, 7 steps) on 16 vCPUs (Intel Xeon), summing to 6.5 min.", "r²SCAN+rVV10 single point, 9 runs: from 11 s (12 atoms, 105 k-points) to 61 s (36 atoms, 21 k-points, cell with vacuum) on 16 vCPUs, summing to 4.3 min.", "r²SCAN+rVV10 single point, 3 runs (24 atoms, 8 k-points, cell with vacuum): 38 to 52 s each on 4 vCPUs (Intel Xeon), summing to 2.3 min.", "r²SCAN+rVV10 single point with band energies, 3 runs (36 atoms, cell with vacuum): from 59 s (21 k-points, bands at 21 k-points) to 3.1 min (28 k-points, bands at 26 k-points) on 16 vCPUs (Intel Xeon), summing to 5.5 min.", "r²SCAN+rVV10 single point with band energies, 2 runs (12 atoms, 48 k-points, bands at 1 k-point): 11 s each on 4 vCPUs (Intel Xeon).", "HSE06 single point, 4 runs: from 45 s (12 atoms, 48 k-points) to 2.7 min (24 atoms, 8 k-points, cell with vacuum) on 16 vCPUs (Intel Xeon), summing to 7.3 min.", "Together these used 7.8 vCPU-hours.", "These runs were for 3 cuts of its faces together."]}}